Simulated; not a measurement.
{"formula": "Tl3MnSc3S8", "space_group": "R-3m", "property": "band gap", "method": {"name": "HSE06, without phonons or spin–orbit coupling", "program": "dft", "known_error": "In our tests on 44 magnetic insulators of 3d metals, HSE06 missed the measured gap, mostly an edge of absorption, by 0.7 eV on average, and was usually too wide."}, "notes": ["Whether the gap is direct is judged in the zone of the magnetic cell, which is twice as large as the crystal's primitive cell and folds its bands.", "Spin–orbit coupling, which is left out, may narrow or close this gap.", "In our tests on 202 insulators with thallium, it took 0.15 eV off the gap in the median, and up to 1.0.", "HSE06 can hold up moments and open a false gap in a compound that is really a metal, as many with one d electron or a mixed valence are.", "HSE06 with spin–orbit coupling isn't set up here for magnets.", "The remaining notes are on the crystal's structure and ground state.", "r²SCAN can give a metal moments that are too large, or that the real one lacks, and can choose the wrong order."], "caution": "The crystal's structure or ground state is in some doubt; see the notes after the results.", "values": {"band_gap_eV": 0.22, "gap_type": "indirect", "least_direct_gap_eV": 0.49, "band_gap_with_spin_orbit_eV": null}, "structure": {"cell": {"a": 7.389, "c": 22.738}, "sites": [["Tl", "9d", 0.5, 0, 0.5], ["Mn", "3a", 0, 0, 0], ["Sc", "9e", 0.5, 0, 0], ["S", "6c", 0, 0, 0.2705], ["S", "18h", 0.156, 0.844, 0.0597]], "relaxed_in": "r²SCAN", "starting_structure": "a calculated one from the Alexandria database"}, "ground_state": {"method": "r²SCAN", "program": "dft", "energy_above_hull_meV_per_atom": 42, "band_gap_eV": 0.0, "band_gap_with_spin_orbit_eV": 0.0, "magnetic_order": "antiferromagnetic", "kind_of_order_is_decided_in_this_method": false}, "notes_on_the_results": {"notes": ["The remaining notes are on the crystal's structure and ground state.", "The magnetic order is undecided, since the lowest states are too close to rank with confidence.", "The ground state's bands, in r²SCAN, touch or overlap only slightly, and that functional can close a real gap."]}, "run_times": {"this_property": ["HSE06 single point with band energies, 3 runs (30 atoms, 18 k-points, spin-polarised): from 1.8 min to 2.8 min (both of those: bands at 6 k-points) on 32 vCPUs (Intel Xeon), summing to 6.6 min.", "PBEsol+U single point, 6 runs (30 atoms, 6 k-points, spin-polarised): 40 to 51 s each on 4 vCPUs (Intel Xeon), summing to 4.8 min.", "PBEsol+U search for the lowest filling of the orbitals (30 atoms, 6 k-points, spin-polarised, light settings): 78 s on 4 vCPUs (Intel Xeon).", "Together these used 3.9 vCPU-hours."]}}